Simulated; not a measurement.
{"formula": "CoPdRh2O6", "space_group": "Cmmm", "property": "Bader charges", "method": {"name": "r²SCAN+U (U = 2.3 eV on Co), with Bader's analysis of the density", "program": "our DFT code", "known_error": "In our tests on over 100 crystals, our DFT code's and VASP's mean charges of an element differed by 0.01 e in the median, and by about 0.3 e at most, in perchlorates, where our DFT code's match a calculation with all the electrons."}, "notes": ["Sites are numbered by element in the order of the structure's list, and are given only where an element's atoms differ by 0.05 e or more.", "A Bader charge is not an oxidation state: in a salt it's usually smaller, and in an alloy it also counts how the atoms share the space.", "Our own script averages the atoms' charges, and gives any maximum of the density on a bond between two like atoms of a non-metal or metalloid to those atoms.", "Electrons between the atoms, as in an electride, count as an atom's unless the density has a maximum there.", "The remaining notes are on the crystal's structure and ground state.", "r²SCAN+U can choose the wrong magnetic order, or give one to a crystal that really has none."], "caution": "The crystal's structure or ground state is in some doubt; see the notes after the results.", "structure": {"cell": {"a": 7.07, "b": 9.93, "c": 3.104}, "sites": [["Co", "2a", 0, 0, 0], ["Pd", "2b", 0.5, 0, 0], ["Rh", "4f", 0.25, 0.25, 0.5], ["O", "4j", 0, 0.1484, 0.5], ["O", "8p", 0.2016, 0.368, 0]], "relaxed_in": "r²SCAN+U (U = 2.3 eV on Co)", "starting_structure": "a calculated one from the Open Quantum Materials Database"}, "values": {"mean_charges_e": {"Co": 1.44, "Pd": 1.06, "Rh": 1.59, "O": -0.95}, "charges_of_unlike_sites_e": {"O1": -1.01, "O2": -0.92}, "mean_basin_volumes_Å3": {"Co": 10.0, "Pd": 14.7, "Rh": 11.3, "O": 10.3}}, "ground_state": {"method": "r²SCAN+U", "program": "our DFT code", "energy_above_hull_meV_per_atom": 60, "magnetic_order": "ferrimagnetic"}, "notes_on_the_results": {"notes": ["The remaining notes are on the crystal's structure and ground state.", "The crystal comes out as a metal with its U, which suits insulators: a U favours moments, and an order of charges or orbitals that would open a gap can be missed.", "The ground state leaves out spin–orbit coupling, which is strong on Rh, and can change or remove the moments, and with them the order and any gap."]}, "run_times": {"this_property": ["Our DFT code, r²SCAN+U single point with Bader charges (10 atoms, 832 k-points, spin-polarised): 27 s on 16 vCPUs (AMD EPYC)."]}}